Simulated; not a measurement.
{"formula": "TaS3", "space_group": "P2_1/m", "property": "lattice thermal conductivity", "of": {"temperature_K": 600}, "method": {"name": "the phonons' Boltzmann equation with three-phonon, four-phonon and isotope scattering but none by electrons, and wave-like tunnelling between branches, on forces from r²SCAN+rVV10", "program": "The DFT code, phono3py 4.13 and FourPhonon 1.3, with our own scripts for the force constants", "known_error": "In our test on six metals, against the lattice's part in published calculations that have the electrons' scattering, three came within 15% and three were about 2 to 4 times too high, and four carbides and nitrides that we checked for their high values were 4 to 9 times too high."}, "notes": ["The conductivity is a mean over directions, for the perfect lattice as it is at 0 K, whether or not that survives to this temperature.", "The force constants were fitted to the forces in 70 randomly displaced supercells, without the long-range forces of Born charges, which need a gap.", "Across weak bonds the value is the least sure: in three layered crystals, other random supercells moved it by 11 to 24%, and the ratio of the best direction to the worst by up to 37%.", "The strongest bonds set the cubic forces' share, which says little of a loosely held atom.", "The carriers' medians are weighted by the heat that each mode carries, and that of the free path needn't be the product of the other two. These medians follow whichever modes still carry the heat, so more scattering can raise them.", "The carriers' speed along a direction is only its part that way, and the figures that name no direction are of the mean.", "Branches are counted from the lowest at each wavevector.", "The phonons' mesh has 255 wavevectors, and a listed mode's share of the heat is that of all its equivalent wavevectors together. The modes nearest Γ also stand for the longer waves that the mesh misses, so their shares, and those of the lowest frequencies, depend on the mesh.", "Tunnelling between branches is in the conductivity, and is left out of the shares of the heat and of the medians. Tunnelling isn't calculated again for any figure in grains, with one isotope or without four-phonon scattering.", "The grains' walls are taken to scatter every phonon.", "The heat capacity and the diffusivity too are the vibrations' alone.", "The supercells' electrons are smeared by 0.2 eV, which weakens any anomaly that comes from the Fermi surface.", "Wavevectors q are in the reciprocal axes of the conventional cell.", "The values leave out spin–orbit coupling."], "values": {"conductivity_W_per_m_K": 3.4, "conductivity_by_axis_W_per_m_K": {"a": 0.84, "b": 7.7, "c": 1.5}, "principal_conductivities_W_per_m_K": [0.7, 1.9, 7.7], "isotopically_pure_conductivity_W_per_m_K": 3.5, "conductivity_in_100_nm_grains_W_per_m_K": 2.6, "lattice_thermal_diffusivity_mm2_per_s": 1.6, "isochoric_heat_capacity_MJ_per_m3_K": 2.13, "heat_carriers": {"median_free_path_nm": 21, "median_speed_km_per_s": 2.1, "median_lifetime_ps": 8.1, "percent_of_heat_capacity_that_carries_half_the_heat": 1.5}, "heat_carriers_along_the_best_direction": {"median_speed_km_per_s": 2.0, "median_lifetime_ps": 5.9, "percent_of_heat_capacity_that_carries_half_the_heat": 2.2}, "heat_carriers_along_the_worst_direction": {"median_speed_km_per_s": 1.5, "median_lifetime_ps": 41, "percent_of_heat_capacity_that_carries_half_the_heat": 0.09}, "frequency_below_which_heat_is_carried_cm-1": {"50%": 52, "90%": 134}, "percent_of_heat_by_frequency_cm-1": {"0 to 50": 49, "50 to 100": 31, "100 to 150": 11, "150 to 200": 1, "200 to 250": 1, "250 to 300": 5, "over 300": 3}, "percent_of_heat_by_branch": {"1": 21, "2": 21, "3": 16, "4": 6, "5": 6, "6": 4, "7 to 72": 26}, "modes_that_carry_the_most_heat": [{"branch": 3, "at": "q = (1/5, 1/17, −1/3)", "equivalent_wavevectors": 4, "frequency_cm-1": 36, "speed_km_per_s": 3.9, "lifetime_ps": 22, "percent_of_heat": 2.6}, {"branch": 2, "at": "q = (0, 0, 1/3)", "equivalent_wavevectors": 2, "frequency_cm-1": 20, "speed_km_per_s": 2.6, "lifetime_ps": 72, "percent_of_heat": 2.6}, {"branch": 3, "at": "q = (0, 1/17, 0)", "equivalent_wavevectors": 2, "frequency_cm-1": 32, "speed_km_per_s": 5.0, "lifetime_ps": 26, "percent_of_heat": 2.2}, {"branch": 2, "at": "q = (0, 1/17, 0)", "equivalent_wavevectors": 2, "frequency_cm-1": 15, "speed_km_per_s": 2.8, "lifetime_ps": 76, "percent_of_heat": 2.0}, {"branch": 2, "at": "q = (1/5, 0, 0)", "equivalent_wavevectors": 2, "frequency_cm-1": 17, "speed_km_per_s": 2.5, "lifetime_ps": 64, "percent_of_heat": 1.8}, {"branch": 3, "at": "q = (1/5, 1/17, 0)", "equivalent_wavevectors": 4, "frequency_cm-1": 37, "speed_km_per_s": 3.5, "lifetime_ps": 17, "percent_of_heat": 1.5}, {"branch": 1, "at": "q = (0, 1/17, 0)", "equivalent_wavevectors": 2, "frequency_cm-1": 12, "speed_km_per_s": 2.3, "lifetime_ps": 78, "percent_of_heat": 1.5}, {"branch": 1, "at": "q = (1/5, 1/17, 0)", "equivalent_wavevectors": 4, "frequency_cm-1": 19, "speed_km_per_s": 2.0, "lifetime_ps": 50, "percent_of_heat": 1.4}], "heat_capacity_weighted_anharmonic_linewidth_percent_of_frequency": 2.3, "cubic_forces_at_classical_thermal_displacements_percent_of_harmonic": 20, "four_phonon_percent_of_heat_carrying_phonons_scattering": 9, "tunnelling_percent_of_conductivity": 7}, "structure": {"cell": {"a": 9.562, "b": 3.349, "c": 14.738, "beta": 107.68}, "sites": [["Ta", "2e", 0.0241, 0.25, 0.3815], ["Ta", "2e", 0.339, 0.25, 0.041], ["Ta", "2e", 0.3945, 0.25, 0.7023], ["S", "2e", 0.1265, 0.25, 0.5643], ["S", "2e", 0.4053, 0.25, 0.2238], ["S", "2e", 0.4612, 0.25, 0.9062], ["S", "2e", 0.5847, 0.25, 0.4159], ["S", "2e", 0.7706, 0.25, 0.2535], ["S", "2e", 0.7717, 0.25, 0.5995], ["S", "2e", 0.8251, 0.25, 0.0693], ["S", "2e", 0.8397, 0.25, 0.9315], ["S", "2e", 0.9344, 0.25, 0.7343]], "relaxed_in": "r²SCAN+rVV10", "starting_structure": "a measured one from the Crystallography Open Database"}, "ground_state": {"method": "r²SCAN+rVV10", "program": "dft", "energy_above_hull_meV_per_atom": 0, "magnetic_order": "none"}, "notes_on_the_results": {"notes": ["The direction of the lowest principal value lies 20° from a.", "In r²SCAN+rVV10 the crystal has no gap, or one of under 0.1 eV. Heat that electrons carry, which is most of a good metal's, is left out, and so is their scattering of phonons. In our test, InAs, InSb and black phosphorus, whose calculated gaps are under 0.1 eV, came within 13% of their measured conductivities. Cu, TiC and θ-TaN came within 15% of the lattice's part in published calculations that have that scattering, but W was 4 times as high. Al was about 2 to 3.5 times as high as published even without it. TiN, HfN, TaC and NbC, which were checked for their high values, were 4 to 9 times as high as published lattice parts.", "The conductivity would be 11% higher without four-phonon scattering, and 6% lower in the relaxation-time approximation.", "Our own correction for the longest sound waves, which phono3py's mesh samples poorly, gives 11% of the conductivity.", "A separate calculation of its harmonic spectrum, by frozen waves, found no imaginary mode at its own wavevectors."]}, "run_times": {"this_property": ["Drawing of randomly displaced supercells: 2 s on 4 vCPUs (AMD EPYC).", "r²SCAN+rVV10 single point, 74 runs: from 29 s (72 atoms, 18 k-points) to 2.1 min (120 atoms, 24 k-points) on 16 vCPUs, summing to 72 min.", "phono3py and FourPhonon, phonon Boltzmann transport with three-phonon scattering and randomly sampled four-phonon processes, after a fit of force constants to given forces (24 atoms, 255 three-phonon q-points): 5.3 min on 16 vCPUs (AMD EPYC).", "Together these used 21 vCPU-hours."]}}